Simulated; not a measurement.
{"formula": "Ca4SbAsBr2", "space_group": "P2/m", "property": "relaxed structure and formation energy", "method": {"name": "r²SCAN+rVV10", "program": "dft"}, "notes": ["A learned potential took the relaxation's first steps, and DFT finished it. No distortion of lower symmetry was looked for, except any that an order of spins or orbitals brings, so the crystal may be unstable against one.", "The values with spin–orbit coupling rest on a further run, with no atom moved. All the others leave it out.", "The hull is built from a list of measured and predicted phases of these elements, in the same method. Most of those were relaxed by a learned potential and then loosely by DFT, which in a few left the potential's cell as it was.", "A label such as Ca1 counts that element's sites, in the structure's order.", "Our list of phases has no other structure of this formula, so none was compared.", "The gap in r²SCAN+rVV10 is typically 20 to 30% too narrow, by our tests."], "structure": {"cell": {"a": 7.469, "b": 4.408, "c": 7.659, "beta": 110.04}, "sites": [["Ca", "2m", 0.2142, 0, 0.7285], ["Ca", "2n", 0.2185, 0.5, 0.2513], ["Sb", "1a", 0, 0, 0], ["As", "1f", 0, 0.5, 0.5], ["Br", "1e", 0.5, 0.5, 0], ["Br", "1g", 0.5, 0, 0.5]], "relaxed_in": "r²SCAN+rVV10", "before_relaxation": {"source": "a calculated one from the Alexandria database", "space_group": "P2/m", "cell": {"a": 7.611, "b": 4.444, "c": 7.738, "beta": 109.91}, "sites": [["Ca", "2m", 0.2112, 0, 0.7277], ["Ca", "2n", 0.2156, 0.5, 0.251], ["Sb", "1a", 0, 0, 0], ["As", "1f", 0, 0.5, 0.5], ["Br", "1e", 0.5, 0.5, 0], ["Br", "1g", 0.5, 0, 0.5]]}}, "values": {"formation_energy_eV_per_atom": -1.691, "energy_above_hull_meV_per_atom": 53, "cohesive_energy_eV_per_atom": 3.9, "band_gap_eV": 1.28, "gap_is_direct": true, "least_direct_gap_eV": 1.28, "density_g_per_cm3": 3.62, "volume_Å3_per_atom": 29.61, "magnetic_order": "none", "formation_energy_with_spin_orbit_eV_per_atom": -1.69, "band_gap_with_spin_orbit_eV": 1.21, "least_direct_gap_with_spin_orbit_eV": 1.21, "dimensions_of_bonding": 3, "is_polar": false, "nearest_neighbours_Å": {"Ca–As": 2.9, "Ca–Sb": 3.01, "Ca–Br": 3.19}, "neighbours": {"Ca1": "2 As at 2.93 Å, 1 Sb at 3.03 Å and 3 Br (1 at 3.19 and 2 at 3.27 Å)", "Ca2": "1 As at 2.90 Å, 2 Sb at 3.01 Å and 3 Br (2 at 3.19 and 1 at 3.30 Å) [CaAsBr₃, with angles of 86, 87, 91 and 175°]", "Sb": "6 Ca (4 at 3.01 and 2 at 3.03 Å) [octahedron, angles 82 to 98°]", "As": "6 Ca (2 at 2.90 and 4 at 2.93 Å)", "Br1": "6 Ca (4 at 3.27 and 2 at 3.30 Å)", "Br2": "6 Ca at 3.19 Å"}, "shortest_distances_of_other_pairs_Å": {"Ca–Ca": 3.85}, "lowest_mixture_of_other_formulas": [{"formula": "Ca5Sb3Br", "space_group": "P6_3/mcm", "share_of_atoms": 0.375, "formation_energy_eV_per_atom": -1.445, "structure_is_by_analogy": true}, {"formula": "Ca2AsBr", "space_group": "C2/c", "share_of_atoms": 0.333, "formation_energy_eV_per_atom": -1.813, "structure_is_by_analogy": true}, {"formula": "Ca3AsBr3", "space_group": "I4_132", "share_of_atoms": 0.292, "formation_energy_eV_per_atom": -2.05, "structure_is_by_analogy": true}], "energy_above_that_mixture_meV_per_atom": 53}, "notes_on_the_results": {"notes": ["Through its 2 As and 3 Br, Ca1 shares edges with 8 Ca, and corners with 9 Ca (Ca–As/Br–Ca 86 to 180°). Through its 1 As and 3 Br, Ca2 shares edges with 5 Ca, and corners with 10 Ca (Ca–As/Br–Ca 86 to 180°). That count leaves out Sb.", "The formation energy is relative to fcc Ca, rhombohedral Sb, grey As and solid Br₂.", "No moments survive from a start with parallel spins.", "The band gap is direct, at Γ."], "on_the_method": {"known_error": "On compounds with a large volume per atom in our tests, it missed measured formation enthalpies by 0.06 eV per atom and volumes by 1.7% on average. Its competing phases and elements may have used any of our builds. Put on one zero, their energies agreed within 0.13 meV per atom in nine of ten, but about one magnetic run in fifty ended in another state."}}, "run_times": {"relaxation_and_ground_state": ["The learned potential PET-MAD, first guess at the structure, which DFT may not use (8 atoms): 18 s on 4 vCPUs (Intel Xeon).", "r²SCAN+rVV10 single point, 3 runs (8 atoms): from 4 s (32 k-points) to 14 s (45 k-points, spin-polarised) on 4 vCPUs, summing to 29 s.", "r²SCAN+rVV10 relaxation (8 atoms, 45 k-points, 5 steps): 6 s on 4 vCPUs (AMD EPYC).", "r²SCAN+rVV10 single point with band energies (8 atoms, 45 k-points, bands at 108 k-points): 4 s on 16 vCPUs (Intel Xeon).", "r²SCAN+rVV10 single point with band energies (8 atoms, 45 k-points, bands at 32 k-points): 7 s on 4 vCPUs (Intel Xeon).", "r²SCAN+rVV10+SOC single point with band energies (8 atoms, 32 k-points, bands at 12 k-points): 7 s on 16 vCPUs (Intel Xeon).", "Together these used 6.9 vCPU-minutes."]}}